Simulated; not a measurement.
{"formula": "Ca3Pd2Zn2P4", "space_group": "P-3m1", "property": "plasma frequency and Fermi velocity", "method": {"name": "r²SCAN", "program": "The DFT code and BoltzTraP2 26.3.1", "known_error": "In our tests on 28 metals, its plasma frequencies missed the measured ones by 13% in the median and were mostly too high, most of all in the magnets Fe and FeSn, at 1.7 and 2.6 times the measured."}, "notes": ["BoltzTraP2 interpolated the bands from 850 irreducible k-points. The sums over the Fermi surface are at 300 K, without spin–orbit coupling. The plasma frequency is Drude's, unscreened. All electrons are taken to have one mean free path λ, which isn't calculated. Correlations that make electrons heavier are left out."], "values": {"plasma_frequency_eV": 3.78, "rms_fermi_velocity_1e5_m_per_s": 5.91, "resistivity_times_mean_free_path_1e-16_ohm_m2": 27.3, "lowest_plasma_frequency_eV": 0.35, "highest_plasma_frequency_eV": 4.63, "resistivity_times_mean_free_path_along_best_axis_1e-16_ohm_m2": 18.4, "resistivity_times_mean_free_path_along_worst_axis_1e-16_ohm_m2": null}, "structure": {"cell": {"a": 4.046, "c": 15.158}, "sites": [["Ca", "1a", 0, 0, 0], ["Ca", "2c", 0, 0, 0.2757], ["Pd", "2d", "1/3", "2/3", 0.1373], ["Zn", "2d", "1/3", "2/3", 0.5598], ["P", "2d", "1/3", "2/3", 0.3943], ["P", "2d", "1/3", "2/3", 0.8602]], "relaxed_in": "r²SCAN", "starting_structure": "a calculated one, made by putting other elements into a structure from the Materials Project or the Crystallography Open Database and relaxing it with the learned potential PET-OMat"}, "ground_state": {"method": "r²SCAN", "program": "dft", "energy_above_hull_meV_per_atom": 14, "magnetic_order": "none"}, "notes_on_the_results": {"notes": ["The plasma frequency is 4.63 eV in the ab plane and 0.35 along c, with a root mean square of 3.78. On their own k-mesh, these sums have 0.31 states per eV and atom at the Fermi level.", "The resistivity times λ is 18.4 × 10⁻¹⁶ Ω m² in the ab plane and 1300 along c, with a harmonic mean of 27.3. A product of over 999 isn't given as a value, since it is only rough, and the k-mesh's noise can make it far too low."]}, "run_times": {"this_property": ["r²SCAN single point with band energies (11 atoms, 225 k-points, bands at 49 k-points): 16 s on 4 vCPUs (AMD EPYC).", "r²SCAN single point with band energies, 6 runs (11 atoms, 225 k-points): from 11 s (bands at 132 k-points) to 23 s (bands at 850 k-points) on 16 vCPUs (AMD EPYC), summing to 1.8 min.", "BoltzTraP2, band interpolation and Boltzmann transport, 4 runs (11 atoms, 6 bands): from 4 s (296 irreducible k-points) to 8 s (850 irreducible k-points) on 4 vCPUs (AMD EPYC), summing to 22 s.", "Together these used 31 vCPU-minutes."]}}